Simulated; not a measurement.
{"formula": "Tl2Sn3I8", "space_group": "C2/m", "property": "electric field gradients and quadrupole couplings", "method": {"name": "r²SCAN+rVV10", "program": "dft", "known_error": "In our tests on 74 crystals, 83 quadrupole couplings of various elements lay typically 10% from the measured ones, and within 25% four times in five, though small ones can be far off."}, "notes": ["The gradients are for atoms at rest. Vzz is the tensor's principal value of largest size. A coupling is the size of eQVzz/h, for the isotope's tabulated quadrupole moment Q (Stone, IAEA, INDC(NDS)-0833, 2021). A site's number counts its element's sites in the structure's order.", "Spin–orbit coupling is left out, which can move the gradients at and beside Tl, Sn and I. In our tests it moved some heavy elements' by next to nothing, and Bi's in Bi₂Se₃ by over half.", "We haven't compared a gradient at Tl with measurement, so the known error doesn't cover it.", "The remaining notes are on the crystal's structure and ground state.", "Without spin–orbit coupling, the gap in r²SCAN+rVV10 of a halide of Tl or Pb is typically about 10% too narrow.", "With spin–orbit coupling a gap in r²SCAN+rVV10 is usually too narrow, so it needn't be nearer the real one than the gap without."], "structure": {"cell": {"a": 16.969, "b": 8.901, "c": 7.901, "beta": 107.09}, "sites": [["Tl", "4i", 0.2499, 0, 0.8277], ["Sn", "2a", 0, 0, 0], ["Sn", "4h", 0, 0.2559, 0.5], ["I", "4i", 0.1201, 0, 0.3926], ["I", "4i", 0.3861, 0, 0.5703], ["I", "8j", 0.1098, 0.2537, 0.9019]], "relaxed_in": "r²SCAN+rVV10", "starting_structure": "a calculated one from the Alexandria database"}, "values": {"sites": {"Tl": {"Vzz_1e21_V_per_m2": -5.95, "asymmetry": 0.31}, "Sn1": {"Vzz_1e21_V_per_m2": 0.91, "asymmetry": 0.08}, "Sn2": {"Vzz_1e21_V_per_m2": -1.5, "asymmetry": 0.27}, "I1": {"Vzz_1e21_V_per_m2": 12.2, "asymmetry": 0.19, "Vzz_axis": "along its bonds to Sn and Tl", "isotope": "127I", "quadrupole_coupling_size_MHz": 203, "highest_NQR_line_MHz": 60.6}, "I2": {"Vzz_1e21_V_per_m2": -32.9, "asymmetry": 0.25, "Vzz_axis": "at 88° to its shortest bond (to Sn)", "isotope": "127I", "quadrupole_coupling_size_MHz": 548, "highest_NQR_line_MHz": 162}, "I3": {"Vzz_1e21_V_per_m2": -18.0, "asymmetry": 0.46, "Vzz_axis": "towards a neighbouring Tl", "isotope": "127I", "quadrupole_coupling_size_MHz": 299, "highest_NQR_line_MHz": 86.4}}}, "ground_state": {"method": "r²SCAN+rVV10", "program": "dft", "energy_above_hull_meV_per_atom": 42, "magnetic_order": "none"}, "notes_on_the_results": {"notes": ["By Löwdin's projections, I1's p orbital along the axis of Vzz holds 1.67 electrons, and the two across it 1.79 each on average; I2's p orbital along the axis of Vzz holds 1.93 electrons, and the two across it 1.66 each on average; I3's p orbital along the axis of Vzz holds 1.83 electrons, and the two across it 1.70 each on average. These counts move charge from anions to cations, so they compare only between sites with like neighbours, and to about 0.03 electron. In our tests such counts followed large changes of a gradient, but not always those of about 10%."]}, "run_times": {"this_property": ["r²SCAN+rVV10 single point with electric field gradients (13 atoms, 75 k-points): 18 s on 16 vCPUs (Intel Xeon).", "r²SCAN+rVV10 single point (13 atoms, 75 k-points): 32 s on 16 vCPUs (Intel Xeon).", "Together these used 13 vCPU-minutes."]}}